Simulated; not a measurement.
{"formula": "Ca3YbSb3", "space_group": "Cc", "property": "orbital make-up of the electronic states", "method": {"name": "r²SCAN+rVV10, with Löwdin's projections of the states", "program": "our DFT code", "known_error": "In our tests on 61 crystals, our DFT code and VASP agreed within 0.05 eV on a centre and 1 point on a share nine times in ten, but another choice of orbitals often changes a share by 10 to 60% of itself, and typically moves a centre by 0.1 eV, or by 0.3 for an early metal's d and 0.7 for a metal's p."}, "notes": ["Our DFT code projects the states on free atoms' orbitals, made orthogonal by Löwdin's method, and our own script averages over energy, so counts and shares are approximate.", "A shell's centre is the mean energy of the middle 80% of its filled states, over all its element's atoms, and its marks are the means around their 10% and 90% points. Its count includes its share of the bonds, so a formally empty shell has one too.", "Energies are from the Fermi level, and states are counted down to −12 eV, or −17 for Yb 5d, Sb 5s and Sb 5p. A shell may have gaps between its marks, so its centre is a mean and needn't be a level. Weight in a distant band can pull a mark far out, and the centre too.", "Densities of states are of both spins, and are converged to about 5%, except beside narrow peaks and in dips. Those at the Fermi level are averaged over about 0.1 eV, so beside a steep edge they take in its tail.", "The rest of the states lies in shells that aren't named, such as most elements' outer s, or in no orbital, as between the atoms. Most metals' empty p shells aren't projected on, so their neighbours' counts and shares take in part of that weight.", "The empty d shell of Ca is projected on for the shares, and not for the counts.", "The d shells of Ca and Yb are wide enough to take in part of the neighbours' states, so their weight in the filled states and at the Fermi level can be too high.", "These states are calculated without spin–orbit coupling, which would split Sb 5p and Yb 4f.", "The remaining notes are on the crystal's structure and ground state.", "r²SCAN binds trivalent Yb too weakly, by about 0.6 eV for each Yb atom beyond its usual error, and divalent YbCl₂ by 0.4, in our tests against measurement. It also puts Yb's filled 4f levels too high, which narrows the gap of a compound of divalent Yb or closes it.", "r²SCAN+rVV10 can give a metal moments that are too large, or that the real one lacks, and can choose the wrong order."], "caution": "The crystal's structure or ground state is in some doubt; see the notes after the results.", "values": {"filled_shells": {"Yb 5d": {"electrons_per_atom": 2.0, "centre_eV": null, "lower_mark_eV": null, "upper_mark_eV": -0.5}, "Yb 4f": {"electrons_per_atom": 13.6, "centre_eV": -0.89, "lower_mark_eV": -1.3, "upper_mark_eV": -0.4}, "Sb 5s": {"electrons_per_atom": 1.6, "centre_eV": -8.42, "lower_mark_eV": -8.9, "upper_mark_eV": -7.1}, "Sb 5p": {"electrons_per_atom": 4.5, "centre_eV": -1.5, "lower_mark_eV": -2.9, "upper_mark_eV": -0.4}}, "states_at_the_fermi_level_per_eV_per_atom": 0.76, "mean_states_per_eV_per_atom_in_ranges_from_the_fermi_level": {"−1.5 to 0 eV": 2.0, "−0.3 to 0 eV": 0.86, "0 to 0.3 eV": 0.41, "0 to 1.5 eV": 0.093}, "shares_at_the_fermi_level_percent": {"Yb 4f": 55, "Sb 5p": 31, "Ca 3d": 9, "Yb 5d": 3, "the rest": 2}, "states_at_the_fermi_level_per_eV_per_atom_of_its_element": {"Ca 3d": 0.16, "Yb 5d": 0.16, "Yb 4f": 2.91, "Sb 5s": 0.006, "Sb 5p": 0.55}}, "structure": {"cell": {"a": 9.373, "b": 13.204, "c": 8.121, "beta": 125.19}, "sites": [["Ca", "4a", 0, 0.0009, 0], ["Ca", "4a", 0.1, 0.249, 0.2084], ["Ca", "4a", 0.3177, 0.1772, 0.8479], ["Yb", "4a", 0.0725, 0.4244, 0.8522], ["Sb", "4a", 0.2441, 0.3793, 0.6021], ["Sb", "4a", 0.3176, 0.0605, 0.481], ["Sb", "4a", 0.4302, 0.3104, 0.2233]], "relaxed_in": "r²SCAN+rVV10", "starting_structure": "a guess, made by putting other elements into another crystal's structure, and relaxing or resizing it with learned potentials"}, "ground_state": {"method": "r²SCAN+rVV10", "program": "our DFT code", "energy_above_hull_meV_per_atom": 3, "magnetic_order": "antiferromagnetic", "kind_of_order_is_decided_in_this_method": false}, "notes_on_the_results": {"notes": ["Part of Yb 5d lies far down, among the s bands, which pull its lower mark down to −8.4 eV, and can pull its centre too, which comes out at −3.04 eV, so neither is given as a value.", "Within 1.5 eV of the Fermi level the density of states, per eV and atom and averaged over about 0.1 eV, is highest (5.50) at −1.00 eV. It stays above half of that from −1.13 to −0.88 eV. Unaveraged, it is under 0.002, as in a gap or a very light band, from about +0.62 to +1.67 eV.", "The remaining notes are on the crystal's structure and ground state.", "The magnetic order is undecided, since the lowest states are too close to rank with confidence."]}, "run_times": {"this_property": ["Our DFT code, r²SCAN+rVV10 single point with density of states, with its SCF unconverged, 2 runs (28 atoms, 75 k-points, 405-point k-mesh for the density of states, spin-polarised): 72 to 80 min each on 16 vCPUs (Intel Xeon).", "Our DFT code, r²SCAN+rVV10 single point with density of states, 2 runs (28 atoms, 75 k-points, 405-point k-mesh for the density of states, spin-polarised): 2.0 to 2.4 h each on 32 vCPUs (Intel Xeon).", "Together these used 183 vCPU-hours.", "Of these, the runs added for the analysis of the shells (methods run: r²SCAN+rVV10) used 87 vCPU-hours.", "Of these, the runs added for the analysis of the Fermi level (methods run: r²SCAN+rVV10) used 96 vCPU-hours.", "A calculation may also rest on runs that weren't added for it."]}}